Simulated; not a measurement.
{"series": "Guests making the same hops into vacancies of amorphous TaB₂, in which only the guest changes", "guest": "Nb", "host": "amorphous TaB₂", "what": "One Nb atom on a site of Ta, hopping into a vacancy of that site's element beside it. A real glass needn't diffuse by vacancies, which can close up, above all when it's warm.", "method": "Plane-wave PAW DFT in our DFT code, in neutral cells at the host's own lattice, with a Gaussian smearing of 0.1 eV and no vibrational terms. r²SCAN relaxed the atoms to about 0.025 eV/Å, and ran climbing-image elastic bands to 0.06, at the one k-point (¼, ¼, ¼) and without the program's default test that a top has only one unstable direction. Its energies are single points with a search for lower electronic states, on a shifted 2×2×2 mesh, with a smooth cutoff centred on 510 eV, and are extrapolated to no smearing. PBEsol and RPBE have the same structures, scaled to the host's volume in that functional, with no relaxation or search of their own, so a very low barrier can come out negative. They start from r²SCAN's state, or for a foreign guest from V to Ni afresh, with a moment on it.", "search": "The learned potential PET-MAD-S 1.6 tried 24 random vacancies, each with up to three of its nearest like atoms. 24 stayed open at both ends of a hop with a barrier, and each took its easiest such hop. r²SCAN ran 12 of them for the host's own atom, and these are among those that it confirmed. So they aren't a fair sample of all its sites, and probably favour that atom over a guest. A guest starts from that atom's band. The potential also relaxed three bowed paths for it, and r²SCAN ran the lowest that went another way, if that was about as low. Other neighbours' hops, and the vacancy's way back round the guest, weren't tried.", "definitions": "The substitution energy is that of exchanging a host atom for the guest, with both elements as reservoirs. It and the binding count from any lower state to which the host relaxed once its atom was put back (host_settled_by_eV). A vacancy's formation energy is against its own element too. The binding is positive where the guest makes the vacancy cheaper to form. The barrier is the path's top over its start. The activation over the host's own atom is the guest's barrier, less that atom's on the same hop and less the binding. An element's reference is its crystal, relaxed in each functional: body-centred cubic Nb; body-centred cubic Ta. A rate is (kT/h) exp(−barrier/kT), with that prefactor assumed, for a guest that is already at the start. It ignores the hop back, and so is no rate of diffusion. Neighbours lie within 0.45 Å of the sum of the two covalent radii. Charges and volumes are Bader's, and are null where the program warned of unstable basins at or beside the guest, and for Be, whose charges proved erratic. Moments are Hirshfeld's, and in a host that is otherwise no magnet a small one on the cell alone may be an artefact. atoms_near lists those within 3.6 Å of the guest, by their x, y and z from it in Å. band is at the one k-point, and gives each image's distance of the guest from its start in Å, and its energy in eV. Of the other bands, an unfinished one was usually stopped as too high, so its top is no saddle, and one to no well ends under 0.05 eV below its top. band's_warnings are the program's own codes. estimated_change_at_a_relaxed_volume_eV comes from the pressures and the bulk modulus, and isn't included in any value.", "lab_check": "This sort of host hasn't been checked. In metallic glasses, changes between guests in the main method's mean activation over the host's own atom missed those in measured activation energies of diffusion by 105% of their size.", "known_errors": "Sites differ, and one guest's barriers in one host scatter by a median 60% of their mean. A missed path leaves a barrier too high. Twice as many bowed paths from another seed moved 48 barriers by a mean of 0.000 eV (0.0% of their mean size). Going from the one k-point to the mesh moved 1309 barriers of voids and vacancies by a mean of 0.05 eV (5% of their mean size), and a 3×3×3 mesh then moved 16 voids' barriers by a mean of 0.02 eV (1% of their mean size). VASP's r²SCAN, on the same structures, differed from 23 barriers by a mean of 0.005 eV (0.5% of their mean size). The test of a top's order left 13 voids' barriers unchanged, 12 of them in metallic glasses. Three more, in trial cells of nitrides, gave no comparison, as the repeat found a lower start. No larger cell was tried.", "the_host": {"cells": "3 periodic cells with no surface, chosen from four or five for a low energy and no strong Bragg peak, though so small a cell can be partly ordered or demixed. Learned potentials quenched them from the melt (NEP89, under 1 GPa, at about 40 K/ps). The learned PET-MAD-S 1.6 annealed each briefly and kept whichever of 520 or more local disturbances, swaps of unlike atoms among them, lowered it, and r²SCAN relaxed it to about zero stress. Such a glass can still settle further, and a deposited film can be more porous, less pure or crystalline.", "atoms_in_a_cell": {"B": 80, "Ta": 40}, "in_r²SCAN_without_spin": {"density_g_cm3": 11.28, "one_cell's_rough_bulk_modulus_GPa": 250, "states_at_the_Fermi_level_per_eV_and_atom": 0.24, "mean_Bader_charges_e": {"B": -0.72, "Ta": 1.44}}}, "over_the_hops": {"on_Ta_sites": {"substitution_energy_eV": {"count": 4, "mean": {"r²SCAN": -0.12, "PBEsol": -0.11, "RPBE": -0.14}, "r²SCAN's_range": [-0.23, -0.01], "r²SCAN's_standard_error": 0.04, "methods'_agreement_beyond_0.05_eV": {"on_each_member's_sign": {"agree": 3, "disagree": 0, "too_close_to_tell": 1}, "on_each_pair's_order": {"agree": 5, "disagree": 0, "too_close_to_tell": 1}}}, "binding_to_the_vacancy_eV": {"count": 4, "mean": {"r²SCAN": 0.01, "PBEsol": 0.01, "RPBE": 0.0}, "r²SCAN's_range": [-0.02, 0.1], "r²SCAN's_standard_error": 0.03, "methods'_agreement_beyond_0.05_eV": {"on_each_member's_sign": {"agree": 1, "disagree": 0, "too_close_to_tell": 3}, "on_each_pair's_order": {"agree": 3, "disagree": 0, "too_close_to_tell": 3}}}, "barrier_eV": {"count": 4, "mean": {"r²SCAN": 1.79, "PBEsol": 1.88, "RPBE": 1.73}, "r²SCAN's_range": [0.98, 2.31], "r²SCAN's_standard_error": 0.29, "methods'_agreement_beyond_0.05_eV": {"on_each_member's_sign": {"agree": 4, "disagree": 0}, "on_each_pair's_order": {"agree": 5, "disagree": 1}}}, "activation_over_the_host's_own_atom_eV": {"count": 4, "mean": {"r²SCAN": -0.12, "PBEsol": -0.1, "RPBE": -0.1}, "r²SCAN's_range": [-0.21, 0.01], "r²SCAN's_standard_error": 0.06, "methods'_agreement_beyond_0.05_eV": {"on_each_member's_sign": {"agree": 3, "disagree": 0, "too_close_to_tell": 1}, "on_each_pair's_order": {"agree": 5, "disagree": 0, "too_close_to_tell": 1}}}}}, "hops": [{"hop": 1, "cell": 1, "between_sites_of": "Ta", "barrier_eV": {"r²SCAN": 1.89, "PBEsol": 2.16, "RPBE": 1.84}, "end_over_start_eV": {"r²SCAN": 0.13, "PBEsol": 0.32, "RPBE": 0.15}, "substitution_energy_eV": {"r²SCAN": -0.23, "PBEsol": -0.19, "RPBE": -0.21}, "binding_to_the_vacancy_eV": {"r²SCAN": -0.02, "PBEsol": -0.02, "RPBE": -0.02}, "activation_over_the_host's_own_atom_eV": {"r²SCAN": 0.01, "PBEsol": 0.02, "RPBE": 0.01}, "barrier_of_the_host's_own_atom_eV": {"r²SCAN": 1.9, "PBEsol": 2.16, "RPBE": 1.85}, "vacancy's_formation_energy_with_no_guest_eV": {"r²SCAN": 2.58, "PBEsol": 2.84, "RPBE": 2.42}, "log10_of_the_hop's_rate_per_s": {"100 °C": {"r²SCAN": -12.6, "PBEsol": -16.3, "RPBE": -12.0, "spread": 4.3}, "400 °C": {"r²SCAN": -1.0, "PBEsol": -3.0, "RPBE": -0.6, "spread": 2.4}}, "in_r²SCAN": {"with_no_vacancy": {"distance_from_the_site_Å": 0.0, "neighbours": {"B": {"count": 11, "shortest_Å": 2.32, "mean_Å": 2.61}, "Ta": {"count": 8, "shortest_Å": 2.93, "mean_Å": 3.12}}, "charge_e": 1.23, "volume_Å³": 13.1, "moment_μB": 0.0}, "at_the_start": {"neighbours": {"B": {"count": 11, "shortest_Å": 2.3, "mean_Å": 2.6}, "Ta": {"count": 7, "shortest_Å": 2.94, "mean_Å": 3.14}}, "charge_e": 1.29, "volume_Å³": 13.4, "moment_μB": 0.0, "atoms_near": "B 1.86 -1.35 0.14; B 1.23 2.04 0.24; B 1.20 -1.22 1.72; B -1.43 -1.90 0.66; B -0.50 -1.40 2.00; B 1.15 -1.80 -1.35; B -0.27 2.32 1.09; B 0.05 0.71 -2.63; B -1.91 1.99 0.59; B -2.64 -1.15 -0.31; B 0.99 -0.71 -2.65; Ta -1.05 -1.92 -1.96; Ta -0.58 2.58 -1.31; Ta 0.31 0.63 2.98; Ta 2.86 0.52 1.06; Ta 2.16 1.46 -1.77; Ta -2.82 0.73 -1.55; Ta 0.46 -3.37 0.72"}, "at_the_top": {"neighbours": {"B": {"count": 7, "shortest_Å": 2.23, "mean_Å": 2.41}, "Ta": {"count": 5, "shortest_Å": 2.77, "mean_Å": 3.13}}, "charge_e": 1.17, "volume_Å³": 14.8, "moment_μB": 0.0, "atoms_near": "B -0.73 2.11 0.07; B -0.26 -2.31 0.11; B 0.93 2.15 0.49; B -1.49 -1.63 -0.95; B 0.67 -1.81 1.44; B -2.23 1.14 0.07; B 2.20 1.38 -0.35; Ta -1.65 0.35 -2.20; Ta 1.53 0.22 2.41; Ta 0.62 2.12 -1.91; B 2.35 -1.59 1.07; B -2.00 -2.46 0.46; B -1.95 2.55 -0.98; B -0.04 -1.54 2.99; Ta 0.18 -2.25 -2.51; B 3.01 -1.77 -0.45; B 1.30 0.31 -3.29"}, "moving_most_across_the_top": "the guest", "at_the_end": {"neighbours": {"B": {"count": 9, "shortest_Å": 2.32, "mean_Å": 2.39}, "Ta": {"count": 6, "shortest_Å": 3.0, "mean_Å": 3.21}}, "charge_e": 1.41, "volume_Å³": 13.0, "moment_μB": 0.0}, "jump_Å": 2.94, "neighbours_left_behind": 12, "other_atoms_that_moved_over_1_Å": [], "band": [[0.0, 0.0], [0.4, 0.48], [0.9, 1.5], [1.4, 1.77], [1.7, 1.69], [2.1, 1.61], [2.6, 0.52], [2.9, 0.07]], "moved_with_spin": false, "rise_in_the_cell's_pressure_from_start_to_top_GPa": 1.54, "estimated_change_at_a_relaxed_volume_eV": {"barrier": 0.03}}}, {"hop": 2, "cell": 1, "between_sites_of": "Ta", "barrier_eV": {"r²SCAN": 2.31, "PBEsol": 2.38, "RPBE": 2.21}, "end_over_start_eV": {"r²SCAN": 0.0, "PBEsol": 0.01, "RPBE": 0.03}, "substitution_energy_eV": {"r²SCAN": -0.14, "PBEsol": -0.13, "RPBE": -0.15}, "binding_to_the_vacancy_eV": {"r²SCAN": -0.02, "PBEsol": -0.03, "RPBE": -0.04}, "activation_over_the_host's_own_atom_eV": {"r²SCAN": -0.07, "PBEsol": -0.08, "RPBE": -0.08}, "barrier_of_the_host's_own_atom_eV": {"r²SCAN": 2.4, "PBEsol": 2.49, "RPBE": 2.32}, "vacancy's_formation_energy_with_no_guest_eV": {"r²SCAN": 2.21, "PBEsol": 2.64, "RPBE": 2.1}, "log10_of_the_hop's_rate_per_s": {"100 °C": {"r²SCAN": -18.3, "PBEsol": -19.2, "RPBE": -16.9, "spread": 2.3}, "400 °C": {"r²SCAN": -4.1, "PBEsol": -4.7, "RPBE": -3.4, "spread": 1.3}}, "in_r²SCAN": {"with_no_vacancy": {"distance_from_the_site_Å": 0.0, "neighbours": {"B": {"count": 12, "shortest_Å": 2.28, "mean_Å": 2.5}, "Ta": {"count": 7, "shortest_Å": 2.99, "mean_Å": 3.21}}, "charge_e": 1.4, "volume_Å³": 12.0, "moment_μB": 0.0}, "at_the_start": {"neighbours": {"B": {"count": 12, "shortest_Å": 2.25, "mean_Å": 2.5}, "Ta": {"count": 6, "shortest_Å": 3.02, "mean_Å": 3.26}}, "charge_e": 1.48, "volume_Å³": 12.4, "moment_μB": 0.0, "atoms_near": "B 0.93 1.97 0.59; B 1.36 -1.50 -1.08; B 0.76 1.10 1.96; B 0.09 2.24 -0.77; B -0.26 -2.14 -1.02; B 0.26 -0.36 2.46; B -2.48 0.35 0.10; B 0.72 1.29 -2.06; B 2.00 0.08 -1.72; B -2.21 -0.73 1.37; B -0.87 -1.62 2.01; B 2.33 1.02 1.07; Ta -1.81 1.61 -1.80; Ta 1.20 -2.44 1.42; Ta 0.07 -0.73 -3.00; B -1.51 -0.30 2.87; Ta -2.40 -1.53 -1.74; Ta 3.29 -0.84 0.06; B -2.94 1.95 0.32"}, "at_the_top": {"neighbours": {"B": {"count": 9, "shortest_Å": 2.13, "mean_Å": 2.33}, "Ta": {"count": 4, "shortest_Å": 2.94, "mean_Å": 3.21}}, "charge_e": 1.42, "volume_Å³": 13.0, "moment_μB": 0.0, "atoms_near": "B -1.90 -0.51 -0.83; B 1.88 0.25 1.08; B -1.53 -1.59 0.55; B 1.97 1.09 -0.34; B 1.18 -1.16 1.61; B -0.67 -1.07 1.99; B 1.01 1.41 -1.62; B -2.07 1.22 -0.48; B -0.04 -2.37 1.13; Ta -0.94 0.88 -2.64; Ta 0.38 0.76 2.89; Ta -2.53 0.27 1.84; B 1.52 2.78 -0.76; B -1.18 2.27 2.03; B 0.60 -2.84 -1.79; B 3.38 0.35 0.22; B 1.64 0.55 -2.95; B 2.19 -2.13 -1.85"}, "moving_most_across_the_top": "the guest", "at_the_end": {"neighbours": {"B": {"count": 10, "shortest_Å": 2.3, "mean_Å": 2.45}, "Ta": {"count": 7, "shortest_Å": 2.97, "mean_Å": 3.16}}, "charge_e": 1.41, "volume_Å³": 12.4, "moment_μB": 0.0}, "jump_Å": 2.79, "neighbours_left_behind": 13, "other_atoms_that_moved_over_1_Å": [], "band": [[0.0, 0.0], [0.4, 0.32], [0.8, 1.22], [1.4, 2.27], [1.9, 1.82], [2.3, 0.69], [2.6, 0.22], [2.8, 0.03]], "moved_with_spin": false, "rise_in_the_cell's_pressure_from_start_to_top_GPa": 1.03, "estimated_change_at_a_relaxed_volume_eV": {"barrier": 0.02}}}, {"hop": 3, "cell": 2, "between_sites_of": "Ta", "barrier_eV": {"r²SCAN": 1.99, "PBEsol": 2.08, "RPBE": 1.96}, "end_over_start_eV": {"r²SCAN": -0.4, "PBEsol": -0.43, "RPBE": -0.36}, "substitution_energy_eV": {"r²SCAN": -0.11, "PBEsol": -0.1, "RPBE": -0.12}, "binding_to_the_vacancy_eV": {"r²SCAN": 0.0, "PBEsol": 0.0, "RPBE": 0.0}, "activation_over_the_host's_own_atom_eV": {"r²SCAN": -0.21, "PBEsol": -0.18, "RPBE": -0.18}, "barrier_of_the_host's_own_atom_eV": {"r²SCAN": 2.2, "PBEsol": 2.27, "RPBE": 2.14}, "vacancy's_formation_energy_with_no_guest_eV": {"r²SCAN": 2.17, "PBEsol": 2.62, "RPBE": 2.06}, "log10_of_the_hop's_rate_per_s": {"100 °C": {"r²SCAN": -13.9, "PBEsol": -15.2, "RPBE": -13.6, "spread": 1.6}, "400 °C": {"r²SCAN": -1.7, "PBEsol": -2.4, "RPBE": -1.6, "spread": 0.8}}, "in_r²SCAN": {"with_no_vacancy": {"distance_from_the_site_Å": 0.0, "neighbours": {"B": {"count": 10, "shortest_Å": 2.15, "mean_Å": 2.45}, "Ta": {"count": 8, "shortest_Å": 2.96, "mean_Å": 3.22}}, "charge_e": 1.33, "volume_Å³": 12.2, "moment_μB": 0.0}, "at_the_start": {"neighbours": {"B": {"count": 10, "shortest_Å": 2.14, "mean_Å": 2.44}, "Ta": {"count": 7, "shortest_Å": 3.01, "mean_Å": 3.25}}, "charge_e": 1.38, "volume_Å³": 12.6, "moment_μB": 0.0, "atoms_near": "B -0.21 0.79 1.98; B -1.64 -0.56 -1.54; B 1.51 1.10 1.41; B 2.05 -0.20 -1.22; B -0.92 -0.93 2.03; B 2.39 -0.10 0.51; B 1.09 1.19 -1.88; B -0.05 -2.19 1.22; B -1.37 1.82 1.16; B 0.39 2.63 -0.96; Ta 0.51 -1.04 -2.78; Ta -2.14 -2.23 0.30; Ta 1.55 -0.91 2.54; Ta -1.16 1.66 -2.37; B -1.22 2.87 -0.26; B -2.97 0.52 -1.37; Ta -2.94 0.33 1.54; B -1.46 -2.21 -2.06; B 0.93 1.32 3.09; Ta 2.81 2.09 -0.46; Ta 0.43 3.22 1.46"}, "at_the_top": {"neighbours": {"B": {"count": 8, "shortest_Å": 2.11, "mean_Å": 2.5}, "Ta": {"count": 5, "shortest_Å": 2.63, "mean_Å": 3.15}}, "charge_e": 1.28, "volume_Å³": 13.7, "moment_μB": 0.0, "atoms_near": "B -0.71 -0.78 1.83; B -0.53 -1.71 -1.52; B 1.61 1.47 -0.91; B -1.94 1.05 -1.08; B 1.85 1.47 0.81; B -1.87 -0.59 -1.61; Ta 0.04 0.65 -2.55; B -1.44 0.65 2.36; B 2.14 0.10 -1.92; Ta -2.73 -0.71 0.75; B 0.58 -1.70 2.41; B 2.75 0.16 1.40; Ta 1.00 0.69 2.86; B 2.13 -1.30 1.98; B -0.79 2.31 2.08; B 0.94 2.65 1.65; B 0.66 2.83 -1.50; B 0.39 -3.14 -0.91; Ta -1.01 -2.98 1.09; B 3.13 -1.33 0.53; B 3.10 -1.29 -1.22"}, "moving_most_across_the_top": "the guest", "at_the_end": {"neighbours": {"B": {"count": 11, "shortest_Å": 2.29, "mean_Å": 2.45}, "Ta": {"count": 7, "shortest_Å": 2.97, "mean_Å": 3.25}}, "charge_e": 1.41, "volume_Å³": 12.6, "moment_μB": 0.0}, "jump_Å": 2.9, "neighbours_left_behind": 11, "other_atoms_that_moved_over_1_Å": [], "band": [[0.0, 0.0], [0.1, 0.07], [0.6, 0.72], [1.1, 1.58], [1.7, 2.02], [2.3, 1.31], [2.8, 0.02], [2.9, -0.33]], "moved_with_spin": false, "rise_in_the_cell's_pressure_from_start_to_top_GPa": 0.41, "estimated_change_at_a_relaxed_volume_eV": {"barrier": 0.01}}}, {"hop": 4, "cell": 3, "between_sites_of": "Ta", "barrier_eV": {"r²SCAN": 0.98, "PBEsol": 0.91, "RPBE": 0.92}, "end_over_start_eV": {"r²SCAN": -0.52, "PBEsol": -0.57, "RPBE": -0.48}, "substitution_energy_eV": {"r²SCAN": -0.01, "PBEsol": -0.03, "RPBE": -0.05}, "binding_to_the_vacancy_eV": {"r²SCAN": 0.1, "PBEsol": 0.08, "RPBE": 0.07}, "activation_over_the_host's_own_atom_eV": {"r²SCAN": -0.2, "PBEsol": -0.14, "RPBE": -0.16}, "barrier_of_the_host's_own_atom_eV": {"r²SCAN": 1.09, "PBEsol": 0.97, "RPBE": 1.02}, "vacancy's_formation_energy_with_no_guest_eV": {"r²SCAN": 2.67, "PBEsol": 2.96, "RPBE": 2.54}, "log10_of_the_hop's_rate_per_s": {"100 °C": {"r²SCAN": -0.3, "PBEsol": 0.5, "RPBE": 0.4, "spread": 0.8}, "400 °C": {"r²SCAN": 5.8, "PBEsol": 6.3, "RPBE": 6.2, "spread": 0.5}}, "in_r²SCAN": {"with_no_vacancy": {"distance_from_the_site_Å": 0.0, "neighbours": {"B": {"count": 9, "shortest_Å": 2.22, "mean_Å": 2.32}, "Ta": {"count": 7, "shortest_Å": 2.86, "mean_Å": 3.19}}, "charge_e": 1.37, "volume_Å³": 11.6, "moment_μB": 0.0}, "at_the_start": {"neighbours": {"B": {"count": 9, "shortest_Å": 2.24, "mean_Å": 2.34}, "Ta": {"count": 7, "shortest_Å": 3.11, "mean_Å": 3.32}}, "charge_e": 1.42, "volume_Å³": 12.5, "moment_μB": 0.0, "atoms_near": "B -1.23 0.56 1.78; B -0.66 -1.61 -1.46; B 2.14 -0.48 -0.62; B 0.32 1.23 1.94; B -1.43 -1.87 -0.03; B -1.86 0.86 -1.17; B 1.01 -1.02 -1.91; B -1.67 -1.04 1.41; B -0.66 1.96 -1.28; Ta 1.02 -2.89 -0.51; Ta -0.67 0.40 -3.04; Ta 2.60 -0.01 1.76; Ta -1.90 2.48 0.69; B 1.34 -2.35 1.75; Ta -0.11 -0.92 3.20; B 3.21 1.08 -0.38; B 1.86 2.19 1.92; B 0.40 2.48 -2.44; B -3.39 0.99 -0.54"}, "at_the_top": {"neighbours": {"B": {"count": 9, "shortest_Å": 2.27, "mean_Å": 2.42}, "Ta": {"count": 6, "shortest_Å": 3.03, "mean_Å": 3.25}}, "charge_e": 1.38, "volume_Å³": 13.1, "moment_μB": 0.0, "atoms_near": "B -1.26 1.49 -1.16; B -0.18 0.68 2.17; B 1.83 -1.25 -0.51; B -1.21 -1.61 -1.12; B -2.15 0.10 -0.88; B 0.51 -1.56 -1.70; B -1.65 -0.07 1.85; B 2.66 0.40 -0.17; B 0.05 1.85 -2.11; B 1.35 1.57 2.09; Ta 2.18 -0.67 1.99; Ta -1.08 -0.11 -2.92; B -1.90 -2.46 0.18; Ta 1.97 0.28 -2.40; Ta -2.38 1.87 0.87; B -2.19 -1.66 1.66; Ta 0.41 -3.33 -0.20"}, "moving_most_across_the_top": "the guest", "at_the_end": {"neighbours": {"B": {"count": 9, "shortest_Å": 2.3, "mean_Å": 2.43}, "Ta": {"count": 7, "shortest_Å": 2.99, "mean_Å": 3.18}}, "charge_e": 1.37, "volume_Å³": 12.7, "moment_μB": 0.0}, "jump_Å": 2.57, "neighbours_left_behind": 10, "other_atoms_that_moved_over_1_Å": [], "band": [[0.0, 0.0], [0.1, 0.01], [0.3, 0.39], [0.8, 1.03], [1.2, 0.89], [1.8, 0.86], [2.3, -0.11], [2.6, -0.38]], "moved_with_spin": false, "rise_in_the_cell's_pressure_from_start_to_top_GPa": -0.32, "estimated_change_at_a_relaxed_volume_eV": {"barrier": -0.01}}}], "run_times": ["r²SCAN relaxations and elastic bands in our DFT code, for a hop into a vacancy, 4 runs (119 atoms): 23 to 34 s each on one H200.", "searches for lower electronic states, and single points in r²SCAN, PBEsol and RPBE, in our DFT code, 7 runs (119 to 120 atoms): 27 to 85 s each on one H200.", "a search for paths on the learned potential PET-MAD-S 1.6, 4 runs (119 atoms): 477 to 577 s each on 4 vCPUs (Intel Xeon).", "r²SCAN relaxations and elastic bands in our DFT code, for a hop into a vacancy, 4 runs (119 atoms): 22 to 27 s each on one H100.", "searches for lower electronic states, and single points in r²SCAN, PBEsol and RPBE, in our DFT code, 8 runs (119 to 120 atoms): 28 to 75 s each on one H100.", "r²SCAN relaxations in our DFT code, of a guest on the host's site, 4 runs (120 atoms): 97 to 224 s each on 8 vCPUs (AMD EPYC 9755, Intel Xeon).", "r²SCAN relaxation of an element's crystal in our DFT code, 2 runs (1 atoms): 9 to 11 s each on 8 vCPUs (AMD EPYC).", "PBEsol relaxation of an element's crystal in our DFT code, 2 runs (1 atoms): 7 to 8 s each on 8 vCPUs (AMD EPYC).", "RPBE relaxation of an element's crystal in our DFT code, 2 runs (1 atoms): 6 to 9 s each on 8 vCPUs (AMD EPYC)."]}